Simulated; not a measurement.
{"formula": "LaZn2AlSi", "space_group": "Imm2", "property": "optical response and colour of a metal", "method": {"name": "r²SCAN", "program": "dft", "known_error": "In our tests on 21 metals, its reflectance near 633 nm missed the measured one by 4 percentage points in the median, but by 19 to 28 in copper, TiN and AuAl₂, and in an earlier test by 38 in VN."}, "notes": ["The spectrum is that of independent particles, without local fields or spin–orbit coupling. The free electrons' damping isn't calculated, but taken as 0.1 eV. The transitions between bands are smeared by 0.1 eV, and their lifetimes, which would smooth peaks and dips, are left out.", "A reflectance is a flat surface's at normal incidence, and the colour is that of its mirror reflection in daylight. They and ε are means over polarisations. The film is free-standing and has that mean ε, and the sunlight is AM1.5G. The sphere is far smaller than the wavelength, and a value for a range is a mean over photon energy. The dip is the lowest clear local minimum from 390 to 750 nm, and its place is only rough.", "r²SCAN misplaces the f levels of La, so the transitions from or to them are unreliable.", "The lowest plasmon is taken as the first energy at which ε₁ rises through zero with an ε₂ under 2, or under 5 if that zero is sharp. The strongest peak of energy loss can lie far higher. Over 8 eV ε₁ often grazes zero, so the plasmon can be many eV wide, and another zero could have counted. Its energy hasn't been tested against measurement."], "values": {"unscreened_plasma_energy_of_free_electrons_eV": 3.14, "least_unscreened_plasma_energy_over_polarisations_eV": 2.45, "polarisation_of_plasmon_and_onset": "along b", "lowest_plasmon_eV": 14.05, "interband_onset_eV": null, "reflectance_percent": {"450 nm": 56, "550 nm": 52, "633 nm": 54, "650 nm": 54}, "permittivity_at_633_nm": {"ε1": 1.3, "ε2": 22}, "dip_in_reflectance": {"wavelength_nm": 560, "reflectance_percent": 52}, "interband_ε2": {"0.5 eV": 86, "0.75 eV": 44, "1 eV": 35, "1.25 eV": 35, "1.5 eV": 27, "2 eV": 21, "3 eV": 18, "5 eV": 7.3}, "colour_CIELAB": {"L*": 78, "a*": 2, "b*": -3, "C*": 3}, "sunlight_absorbed_by_an_opaque_piece_percent": 41, "daylight_through_a_10_nm_film_percent": 21, "width_of_hyperbolic_range_eV": 0.0, "absorption_of_a_small_sphere_in_water_um2_per_um3": {"400 to 700 nm": 12, "700 to 1350 nm": 4.6}, "mean_interband_ε2_from_800_to_2500_nm": 42}, "structure": {"cell": {"a": 4.239, "b": 4.236, "c": 10.611}, "sites": [["La", "2a", 0, 0, 0], ["Zn", "2a", 0, 0, 0.3779], ["Zn", "2b", 0, 0.5, 0.2476], ["Al", "2b", 0, 0.5, 0.7472], ["Si", "2a", 0, 0, 0.6065]], "relaxed_in": "r²SCAN", "starting_structure": "a calculated one from the Alexandria database"}, "ground_state": {"method": "r²SCAN", "program": "dft", "energy_above_hull_meV_per_atom": 3, "magnetic_order": "none"}, "notes_on_the_results": {"notes": ["The free electrons' plasma energy is 3.14 eV (3.3 along a, 3.5 along b and 2.5 along c). The plasmon is given for light polarised along b, where the crystal conducts best. That polarisation's ε₁ first rises through zero at 1.93 eV, but with an ε₂ of 19 that is too damped to count as a plasmon. The lowest zero that is sharp, or has little loss, is the plasmon at 14.05 eV.", "For light polarised along b, the ε₂ of the transitions between bands is already over 1 at 0.3 eV, the lowest energy that is looked at, so no onset is given. A clear window, in which it stays under 1 just above the plasmon, is looked for only where the plasmon lies under 5 eV.", "At 633 nm, depending on the polarisation, it reflects 52% along a, 52% along b and 58% along c, a contrast of 6 points.", "The absorption of a small sphere of it in water has no strong, clear peak between 0.5 and 5 eV, but rises to 70 μm² per μm³ by 5 eV. The sphere's plasmon needs ε₁ near −3.5 and a small ε₂.", "From 0.3 eV, the lowest energy that is looked at, to 1.93 eV, ε₁ is negative for one polarisation and positive for another, and that is the widest of several such stretches. But to count as hyperbolic it has to be larger in size than ε₂ in both, and no such range is 0.05 eV wide. Within that stretch it comes nearest at 0.86 eV, where ε is −7.4 + 37i along a, −22 + 40i along b and 15 + 30i along c."]}, "run_times": {"this_property": ["r²SCAN single point with independent-particle optics (5 atoms, 600 k-points, 41 empty bands, k·p interpolation between the k-points): 7.0 min on 4 vCPUs (AMD EPYC)."]}}